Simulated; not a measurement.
{"property": "hyperfine couplings of a paramagnetic defect, as ESR and ENDOR would see them", "host": "4H-SiC", "formula": "SiC", "defect": "Be on a site of Si next to Sc on a site of Si", "symbol": "Be_Si–Sc_Si", "charge": 0, "spin_S": "1/2", "lies_on": "the quasi-cubic site of Si and the quasi-cubic site of Si", "method": "Every coupling is calculated by DFT, and not measured, in the plane-wave PAW program VASP 6.6.1 (a patched build), with the tensors as in Szász, Hornos, Marsman and Gali (Phys. Rev. B 88, 075202). Each is under its method's name: the screened hybrid HSE06; DD-PBE0, an unscreened hybrid with a share of 1/ε∞ = 0.151 of exact exchange (with ε∞ from r²SCAN in our DFT code); the meta-GGA r²SCAN; or the GGA PBEsol. With less exact exchange a trapped carrier tends to spread further. The cell has 160 sites, on r²SCAN's lattice from our DFT code, with the Γ point alone, a cutoff of 400 eV and the PAW files Be_sv, C, Sc_sv and Si_GW. The starting structure and the spin came from an earlier search over sites, shapes and spins, in r²SCAN and HSE06 in our DFT code. HSE06 relaxed it at that spin, aiming at forces under 0.05 eV/Å. Each method was then made self-consistent at that one structure and spin, from HSE06's orbitals. To show the one k-point's error, which is probably smaller in the hybrids, PBEsol was also run on a 2×2×2 Monkhorst–Pack mesh. The contact term includes VASP's perturbative term for the core's polarisation at C and Sc, which VASP finds with a GGA's potential in every method. It leaves out the frozen core's polarisation at Si. The calculation is scalar-relativistic, with no spin–orbit coupling, and so has no g shift and no orbital term. It has no vibrations either. Nuclear spins, moments and abundances are from EasySpin's table, after Stone (IAEA INDC(NDS)-0658 and 0650).", "lab_check": "For nuclei other than transition-metal guests' own, the method passed its check against 73 measured couplings of 45 centres: HSE06's median error in a coupling's size was 7%, with 65 within 30%. DD-PBE0's was 7%, r²SCAN's 10% and PBEsol's 19%. HSE06's median error in 16 measured quadrupole couplings' sizes was 8%, and 58 of 71 centres had the point group of their source's model. Signs weren't checked, and many of the measured values were read from abstracts or from others' tables. Another 8 measured centres have no finished calculation.", "known_error": "In tests in HSE06 on a few centres, the largest coupling of the atom with the most spin changed by up to 7% in a cell twice as large (5 centres, in SiC, AlN, Si₃N₄ and HfO₂), by up to 3% with a higher cutoff and finer grids (9 centres), and by under 1% when relaxed further (10). In the first two of those tests, weaker couplings changed by up to 11% and 6%. All of those were at the Γ point. For five more centres in smaller cells of InGaZnO₄, In₂O₃ and ZnO, three of them at a mean-value point, the higher cutoff and finer grids changed none by over 4%. In narrower gaps the spin reaches further, and the errors are larger: for Se⁺ in Si, in PBEsol, 512 sites on a mesh changed the nearest Si's coupling by about 20%, and a weaker one by over a factor of two. Each PAW file was tested on a few small radicals or free ions, against all-electron X2C in PySCF in the same functional, with the coupling's operator by our own code. Each isotope below has VASP's error in a for the worst test with s-like spin, and for the worst with pure p or d spin, whose a comes from polarisation alone, where there was such a test. Those errors are percentages of the all-electron HSE06 value, and a positive one lies on the side away from zero. With p or d spin, much of r²SCAN's and PBEsol's difference from HSE06 in a is this error in the core's treatment, so b and the atoms' spins compare the functionals more fairly. The field gradients weren't tested in that way. Quadrupole couplings of B, Zn, Ga, Ge and In may be somewhat off. Searching 61 defects again, with three times the random moves, found a lower state at 7 of their 183 stable charges (4%).", "definitions": "Couplings are for H = S·A·I, with the state's whole spin S, and include the sign of the isotope's magnetic moment. The isotropic part a is the contact term. The axial part b is half of the dipolar principal value of largest size, so an axial tensor has a + 2b along its axis and a − b across it. At g = 2, 28.0 MHz splits a line by 1 mT. Vzz is the electric field gradient's principal value of largest size, and η is |Vxx − Vyy|/|Vzz|. In the methods other than HSE06, b and Vzz are from the principal values whose axes lie nearest to HSE06's. An atom's spin is the net spin, in electrons, of all the space that is nearer to it than to any other atom, so a vacancy's is shared among its neighbours. The parts by angular momentum are those within its PAW sphere, which misses much of a diffuse orbital and can take in some of a neighbour's. Places are in Å from the defect's middle. They and the axes are in the Cartesian frame of the primitive cell below. A small v is a vacancy.", "notes": ["The quadrupole coupling of Be may be somewhat too large, through its PAW file.", "In r²SCAN the a of Be is a little rough. "], "structure_in_HSE06": {"in_words": "One Be lies 0.34 Å from a 4-fold site of Si, with 4 C at 1.76 to 1.91 Å. One Sc lies 0.36 Å from a 4-fold site of Si, with 5 C at 2.12 to 2.91 Å. Those two atoms are 2.89 Å apart. Of the host's other atoms, these have drawn together: C–C from 3.08 to 1.50 Å. Of the host's other atoms, these have drawn apart: C–Si from 1.88 to 2.93 Å.", "atoms_as_element_x_y_z_spin": ["Be 0.55 1.32 0.17 0.12", "Sc -0.55 -1.32 -0.17 0.03", "C -0.84 2.04 -0.65 0.01", "C 0.74 1.14 1.92 0.01", "C 1.39 -0.06 -0.81 0.24", "C 2.17 1.23 -0.84 0.26", "C -2.46 -0.55 -0.67 0.00", "C -0.77 -3.41 -0.67 0.01", "C -0.76 -1.52 1.98 0.00"]}, "spin_on_all_atoms_by_element": {"HSE06": {"Be": 0.12, "C": 0.71, "Sc": 0.03, "Si": 0.14}, "DD-PBE0": {"Be": 0.11, "C": 0.7, "Sc": 0.03, "Si": 0.15}, "r²SCAN": {"Be": 0.1, "C": 0.72, "Sc": 0.03, "Si": 0.15}, "PBEsol": {"Be": 0.1, "C": 0.7, "Sc": 0.03, "Si": 0.17}, "PBEsol on the mesh": {"Be": 0.1, "C": 0.69, "Sc": 0.03, "Si": 0.18}}, "isotopes": {"⁴⁵Sc": {"I": "7/2", "γ/2π_MHz/T": 10.359, "Q_barn": -0.22, "natural_abundance_percent": 100.0, "tests_on_radicals": {"with pure d spin": {"all_electron_a_in_HSE06_MHz": -230, "VASP's_error_percent": {"HSE06": 3, "r²SCAN": -24, "PBEsol": 4}}, "with s-like spin": {"all_electron_a_in_HSE06_MHz": 1569, "VASP's_error_percent": {"HSE06": -4, "r²SCAN": 1, "PBEsol": -4}}, "VASP's_error_in_b_in_HSE06_percent": 13}}, "⁹Be": {"I": "3/2", "γ/2π_MHz/T": -5.983, "Q_barn": 0.0529, "natural_abundance_percent": 100.0, "tests_on_radicals": {"with s-like spin": {"all_electron_a_in_HSE06_MHz": -180, "VASP's_error_percent": {"HSE06": 0, "r²SCAN": -8, "PBEsol": 1}}, "VASP's_error_in_b_in_HSE06_percent": -4}}, "¹³C": {"I": "1/2", "γ/2π_MHz/T": 10.708, "natural_abundance_percent": 1.07, "tests_on_radicals": {"with s-like spin": {"all_electron_a_in_HSE06_MHz": 288, "VASP's_error_percent": {"HSE06": 1, "r²SCAN": 9, "PBEsol": 5}}, "with pure p spin": {"all_electron_a_in_HSE06_MHz": 83.2, "VASP's_error_percent": {"HSE06": 5, "r²SCAN": 40, "PBEsol": 19}}, "VASP's_error_in_b_in_HSE06_percent": 3}}, "²⁹Si": {"I": "1/2", "γ/2π_MHz/T": -8.465, "natural_abundance_percent": 4.6832, "tests_on_radicals": {"with s-like spin": {"all_electron_a_in_HSE06_MHz": -416, "VASP's_error_percent": {"HSE06": 1, "r²SCAN": -5, "PBEsol": 2}}, "with pure p spin": {"all_electron_a_in_HSE06_MHz": -145, "VASP's_error_percent": {"HSE06": 3, "r²SCAN": -15, "PBEsol": 8}}, "VASP's_error_in_b_in_HSE06_percent": -1}}}, "about_the_shells": "No symmetry was imposed on the runs. The approximate point group has those of the crystal's operations that keep the nearby atoms within 0.07 Å (0.2 Å in a flexible network, if its bonds match), and the main spins and their couplings within 15%, in HSE06 or on a mesh if one was run. Spins and tensors are averaged over it, since the supercell and its k-point often have less symmetry than the defect. Where they split like nuclei by more than that, the group found is too low. A shell is the nuclei of one element that lie about as far from the defect's middle and whose principal values match within about 5% of the largest, by symmetry or by chance. Its values are their mean, and its place, neighbours and axis are those of one of them. Only the defect's own atoms, those with the most spin and the most strongly coupled are given, and none that lies nearly as close to the defect's image in the next cell. The values are for one frozen structure, whose spin can be gathered on fewer atoms than ESR finds. A real centre that hops or tunnels between like distortions shows their average, and one on another of the host's sites may differ.", "approximate_point_group": "C1", "shells": [{"nucleus": "⁴⁵Sc", "count": 1, "role": "the defect's own", "place_Å": "-0.55 -1.32 -0.17", "from_the_nearest_atom_with_the_most_spin_Å": 3.79, "neighbours": "5 C at 2.12 to 2.91 Å", "spin_on_each_atom": {"HSE06": 0.031, "DD-PBE0": 0.03, "r²SCAN": 0.028, "PBEsol": 0.03, "PBEsol on the mesh": 0.031}, "spin_in_its_sphere_in_HSE06": {"s": 0.001, "p": 0.01, "d": 0.014}, "isotropic_a_MHz": {"r²SCAN": 20.4, "PBEsol": 11.1, "PBEsol on the mesh": 6.04}, "core's_part_of_a_in_HSE06_MHz": -2.89, "axial_b_MHz": {"HSE06": 10.7, "DD-PBE0": 10.9, "r²SCAN": 11.3, "PBEsol": 11.5, "PBEsol on the mesh": 11.7}, "principal_values_in_HSE06_MHz": [39.3, 7.6, 6.62], "axis_of_b_in_HSE06": "0.44 0.89 0.12", "quadrupole_coupling_eQVzz/h_MHz": {"HSE06": -7.08, "DD-PBE0": -6.9, "r²SCAN": -6.38, "PBEsol": -6.43, "PBEsol on the mesh": -6.59}, "η_in_HSE06": 0.99}, {"nucleus": "⁹Be", "count": 1, "role": "the defect's own", "place_Å": "0.55 1.32 0.17", "from_the_nearest_atom_with_the_most_spin_Å": 1.91, "neighbours": "4 C at 1.76 to 1.91 Å", "spin_on_each_atom": {"HSE06": 0.116, "DD-PBE0": 0.113, "r²SCAN": 0.104, "PBEsol": 0.1, "PBEsol on the mesh": 0.101}, "spin_in_its_sphere_in_HSE06": {"s": 0.001, "p": 0.044}, "isotropic_a_MHz": {"HSE06": 0.2, "DD-PBE0": -0.48, "r²SCAN": 0.5, "PBEsol": -0.7, "PBEsol on the mesh": -0.55}, "axial_b_MHz": {"HSE06": -1.74, "DD-PBE0": -1.68, "r²SCAN": -1.58, "PBEsol": -1.44, "PBEsol on the mesh": -1.46}, "principal_values_in_HSE06_MHz": [-3.28, 2.8, 1.06], "axis_of_b_in_HSE06": "0.48 0.88 -0.03", "quadrupole_coupling_eQVzz/h_MHz": {"HSE06": 1.5, "DD-PBE0": 1.46, "r²SCAN": 1.43, "PBEsol": 1.35, "PBEsol on the mesh": 1.36}, "η_in_HSE06": 0.97}, {"nucleus": "¹³C", "count": 1, "place_Å": "1.39 -0.06 -0.81", "from_the_nearest_atom_with_the_most_spin_Å": 1.5, "neighbours": "1 C at 1.50 Å, 1 Be at 1.89 Å, 2 Si at 1.95 Å and 1 Sc at 2.40 Å", "spin_on_each_atom": {"HSE06": 0.237, "DD-PBE0": 0.228, "r²SCAN": 0.227, "PBEsol": 0.197, "PBEsol on the mesh": 0.202}, "spin_in_its_sphere_in_HSE06": {"s": 0.008, "p": 0.121}, "isotropic_a_MHz": {"HSE06": 26.2, "DD-PBE0": 22.3, "r²SCAN": 36.9, "PBEsol": 17.1, "PBEsol on the mesh": 15.8}, "core's_part_of_a_in_HSE06_MHz": -25.7, "axial_b_MHz": {"HSE06": 23.2, "DD-PBE0": 22.3, "r²SCAN": 22.6, "PBEsol": 18.8, "PBEsol on the mesh": 19.3}, "principal_values_in_HSE06_MHz": [72.5, 3.09, 2.87], "axis_of_b_in_HSE06": "0.72 -0.33 -0.61"}, {"nucleus": "¹³C", "count": 1, "role": "the one with the most spin in HSE06", "place_Å": "2.17 1.23 -0.84", "neighbours": "1 C at 1.50 Å, 2 Si at 1.90 to 1.91 Å and 1 Be at 1.91 Å", "spin_on_each_atom": {"HSE06": 0.262, "DD-PBE0": 0.247, "r²SCAN": 0.244, "PBEsol": 0.214, "PBEsol on the mesh": 0.208}, "spin_in_its_sphere_in_HSE06": {"s": 0.007, "p": 0.132}, "isotropic_a_MHz": {"HSE06": 19.4, "DD-PBE0": 15.4, "r²SCAN": 30.7, "PBEsol": 11.2, "PBEsol on the mesh": 10.8}, "core's_part_of_a_in_HSE06_MHz": -28.1, "axial_b_MHz": {"HSE06": 25.1, "DD-PBE0": 23.8, "r²SCAN": 24.0, "PBEsol": 20.1, "PBEsol on the mesh": 19.4}, "principal_values_in_HSE06_MHz": [69.6, -5.86, -5.67], "axis_of_b_in_HSE06": "0.71 -0.37 -0.60"}, {"nucleus": "¹³C", "count": 1, "place_Å": "3.85 1.11 -3.17", "from_the_nearest_atom_with_the_most_spin_Å": 2.88, "neighbours": "4 Si at 1.88 to 1.89 Å", "spin_on_each_atom": {"HSE06": 0.034, "DD-PBE0": 0.034, "r²SCAN": 0.036, "PBEsol": 0.035, "PBEsol on the mesh": 0.038}, "spin_in_its_sphere_in_HSE06": {"s": 0.002, "p": 0.019}, "isotropic_a_MHz": {"HSE06": 12.9, "DD-PBE0": 11.8, "r²SCAN": 14.4, "PBEsol": 9.64, "PBEsol on the mesh": 11.2}, "core's_part_of_a_in_HSE06_MHz": -3.71, "axial_b_MHz": {"HSE06": 3.67, "DD-PBE0": 3.72, "r²SCAN": 3.97, "PBEsol": 3.75, "PBEsol on the mesh": 4.02}, "principal_values_in_HSE06_MHz": [20.2, 9.32, 9.16], "axis_of_b_in_HSE06": "0.72 -0.22 -0.66"}, {"nucleus": "²⁹Si", "count": 2, "place_Å": "-0.82 3.77 0.00", "from_the_nearest_atom_with_the_most_spin_Å": 4.01, "neighbours": "4 C at 1.85 to 1.90 Å", "spin_on_each_atom": {"HSE06": 0.007, "DD-PBE0": 0.007, "r²SCAN": 0.007, "PBEsol": 0.007, "PBEsol on the mesh": 0.008}, "spin_in_its_sphere_in_HSE06": {"s": 0.002, "p": 0.004}, "isotropic_a_MHz": {"HSE06": -13.2, "DD-PBE0": -13.4, "r²SCAN": -14.0, "PBEsol": -13.0, "PBEsol on the mesh": -14.6}, "axial_b_MHz": {"HSE06": -1.54, "DD-PBE0": -1.57, "r²SCAN": -1.54, "PBEsol": -1.54, "PBEsol on the mesh": -1.4}, "principal_values_in_HSE06_MHz": [-16.3, -11.8, -11.6], "axis_of_b_in_HSE06": "-0.39 0.85 0.35"}, {"nucleus": "¹³C", "count": 1, "place_Å": "2.33 -1.52 -3.18", "from_the_nearest_atom_with_the_most_spin_Å": 3.62, "neighbours": "4 Si at 1.87 to 1.89 Å", "spin_on_each_atom": {"HSE06": 0.027, "DD-PBE0": 0.027, "r²SCAN": 0.027, "PBEsol": 0.025, "PBEsol on the mesh": 0.029}, "spin_in_its_sphere_in_HSE06": {"s": 0.002, "p": 0.015}, "isotropic_a_MHz": {"HSE06": 10.0, "DD-PBE0": 9.25, "r²SCAN": 11.3, "PBEsol": 7.65, "PBEsol on the mesh": 8.32}, "core's_part_of_a_in_HSE06_MHz": -2.94, "axial_b_MHz": {"HSE06": 2.93, "DD-PBE0": 2.95, "r²SCAN": 3.06, "PBEsol": 2.69, "PBEsol on the mesh": 3.12}, "principal_values_in_HSE06_MHz": [15.9, 7.16, 7.02], "axis_of_b_in_HSE06": "-0.49 0.54 0.68"}, {"nucleus": "²⁹Si", "count": 1, "place_Å": "2.26 4.00 0.10", "from_the_nearest_atom_with_the_most_spin_Å": 2.93, "neighbours": "3 C at 1.81 to 1.83 Å", "spin_on_each_atom": {"HSE06": 0.048, "DD-PBE0": 0.05, "r²SCAN": 0.055, "PBEsol": 0.051, "PBEsol on the mesh": 0.054}, "spin_in_its_sphere_in_HSE06": {"s": 0.001, "p": 0.014, "d": 0.003}, "isotropic_a_MHz": {"HSE06": -2.27, "DD-PBE0": -4.26, "r²SCAN": -15.7, "PBEsol": -9.56, "PBEsol on the mesh": -11.0}, "axial_b_MHz": {"HSE06": -5.22, "DD-PBE0": -5.56, "r²SCAN": -6.38, "PBEsol": -5.82, "PBEsol on the mesh": -6.32}, "principal_values_in_HSE06_MHz": [-12.7, 3.21, 2.69], "axis_of_b_in_HSE06": "-0.07 0.95 0.29"}], "agreement_between_methods": {"about": "Each is against HSE06. The overlap is 1 − Σ|s − s′|/Σ(|s| + |s′|) over all atoms, and is 1 where their spins are the same. The counts and the mean are over the shells above that have a principal value of 5 MHz or more in HSE06, and the mean is of the changes' sizes, in the principal value whose axis lies nearest to that of HSE06's largest.", "DD-PBE0": {"overlap_of_the_atoms'_spins": 0.97, "shells_with_the_same_sign_of_a": "7 of 7", "same_strongest_shell": true, "mean_change_in_the_largest_principal_value_percent": 8}, "r²SCAN": {"overlap_of_the_atoms'_spins": 0.95, "shells_with_the_same_sign_of_a": "7 of 7", "same_strongest_shell": true, "mean_change_in_the_largest_principal_value_percent": 26}, "PBEsol": {"overlap_of_the_atoms'_spins": 0.89, "shells_with_the_same_sign_of_a": "7 of 7", "same_strongest_shell": true, "mean_change_in_the_largest_principal_value_percent": 24}}, "host_crystal": {"space_group": "P6_3mc", "primitive_cell_Å": ["3.0779 0.0000 0.0000", "-1.5390 2.6655 0.0000", "0.0000 0.0000 10.0772"], "supercell_matrix": [[0, 4, 0], [2, -1, -1], [-5, -2, 0]], "nearest_image_Å": 12.3}, "run_times": ["a rough start in PBEsol or PBEsol+U, an HSE06 relaxation, and the couplings in HSE06 and then in the three other methods, and in PBEsol on a mesh, in VASP (160 atoms): 6,629 s on 16 vCPUs (AMD EPYC)."]}